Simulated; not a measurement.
{"formula": "Rb2Sr2(CO3)3", "space_group": "I2_13", "property": "surface energy and band edges", "of": {"face": "(1 1 0)", "terminations": ["O, with O at 0.58 Å beneath it as cut", "O, with CO at 0.64 Å beneath it as cut"]}, "method": {"name": "r²SCAN on a slab", "program": "dft"}, "notes": ["The cut isn't flat, but goes round some atoms.", "The slab's two sides differ, so its energy and stress are their means, and any pair of numbers is in the order of the terminations.", "The slab is bare and stoichiometric. A learned potential (PET-OMat) chose its cut.", "The remaining notes are on the crystal's structure and ground state.", "The gap in r²SCAN is typically 20 to 30% too narrow, by our tests."], "caution": "Some of these results are doubtful; see the notes after them.", "structure": {"cell": {"a": 9.836}, "sites": [["Rb", "8a", 0.3106, 0.3106, 0.3106], ["Sr", "8a", 0.0404, 0.0404, 0.0404], ["C", "12b", 0.3413, 0, 0.25], ["O", "12b", 0.4732, 0, 0.25], ["O", "24c", 0.0193, 0.362, 0.2772]], "relaxed_in": "r²SCAN", "starting_structure": "a calculated one from the Materials Project", "slab": {"atoms": 96, "thickness_A": 20.9, "surface_cell": {"a": 8.52, "b": 8.52, "gamma": 109.5}}}, "values": {"mean_surface_energy_J_per_m2": null, "ionisation_energy_eV": null, "electron_affinity_eV": null}, "ground_state": {"method": "r²SCAN", "program": "dft", "energy_above_hull_meV_per_atom": 1, "magnetic_order": "none"}, "notes_on_the_results": {"notes": ["As cut, the slab has an electric field inside, from a polar cut or from charge that passes between its sides, and it wasn't relaxed. Another termination of this face needn't have one. Such a field tilts a slab's levels, and makes its energy depend on its thickness. So its figures are unreliable, and none is given as a value.", "The cut breaks 11.7 Rb–O (2.89 to 2.93 Å), 10.2 Sr–O (2.58 to 2.89 Å) and 1.5 Rb–C (3.13 Å) bonds per nm², besides 1.5 Rb–O (3.50 Å) contacts, for the two new faces together."], "on_the_method": {"known_error": "None applies, since it gives no value."}}, "run_times": {"this_property": ["The learned potential PET-OMat, first guess at the structure, which DFT may not use (32 atoms): 12 s on 4 vCPUs (AMD EPYC).", "The learned potential PET-OMat, screening and relaxations of candidate slabs, 5 runs (at most 128 atoms): from 4.3 min (1 face) to 16 min (7 faces) on 16 vCPUs, summing to 37 min.", "r²SCAN single point, 18 runs: from 15 s (32 atoms, 36 k-points) to 16 min (192 atoms, 24 k-points, cell with vacuum) on 16 vCPUs, summing to 66 min.", "r²SCAN single point, 4 runs (32 atoms): from 48 s (36 k-points) to 60 s (48 k-points) on 4 vCPUs, summing to 3.5 min.", "r²SCAN relaxation in a fixed cell, 2 runs (4 k-points, cell with vacuum): 46 s (96 atoms, 6 steps) and 2.1 min (160 atoms, 7 steps) on 16 vCPUs.", "r²SCAN single point with band energies (160 atoms, 9 k-points, bands at 14 k-points, cell with vacuum): 4.2 min on 16 vCPUs (AMD EPYC).", "r²SCAN single point with band energies (32 atoms, 3×3×3 k-mesh, bands at 1 k-point): 16 s on 4 vCPUs (AMD EPYC).", "HSE06 single point with band energies (32 atoms, 3×3×3 k-mesh, bands at 2 k-points): 35 s on 16 vCPUs (AMD EPYC).", "Together these used 30 vCPU-hours.", "These runs were for 6 cuts of its faces together."]}}